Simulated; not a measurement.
{"formula": "MnPdGa2", "space_group": "P4/mmm", "property": "magnetic moments under pressure", "method": {"name": "r²SCAN, from cells of slightly less and more volume with the shape and atoms relaxed, at 0 K", "program": "dft", "known_error": "In our tests of r²SCAN on three strongly magnetic metals, the net moment's fall with pressure was within 12% of the measured one in two of them, but three times too small in YFe₂, and in 29 crystals whose d ln m/d ln V was 1 or more, another meta-GGA found no magnetic order in half, and typically differed by a factor of two in the rest."}, "notes": ["The remaining notes are on the crystal's structure and ground state.", "r²SCAN can give a metal moments that are too large, or that the real one lacks, and can choose the wrong order."], "structure": {"cell": {"a": 2.888, "c": 6.876}, "sites": [["Mn", "1a", 0, 0, 0], ["Pd", "1b", 0, 0, 0.5], ["Ga", "2h", 0.5, 0.5, 0.2494]], "relaxed_in": "r²SCAN", "starting_structure": "a calculated one from the Alexandria database"}, "values": {"log_moment_slope_with_log_volume": 0.93, "hydrostatic_bulk_modulus_GPa": 118}, "ground_state": {"method": "r²SCAN", "program": "dft", "energy_above_hull_meV_per_atom": 64, "magnetic_order": "antiferromagnetic"}, "notes_on_the_results": {"notes": ["With 2% less and more volume (steps of 0.02 in ln V), and the shape and atoms relaxed, in the same magnetic order, the pressure changes by +2.49 and −2.25 GPa, which is a bulk modulus of 118 GPa. Each 1% of volume changes a by 0.36% and c by 0.28%.", "The integral of the spin density's size, which is 0.96 μB per atom, changes by −1.92% when squeezed and by +1.79% when stretched, so d ln m/d ln V is 0.93."]}, "run_times": {"this_property": ["r²SCAN relaxation in a fixed cell, 7 runs (8 atoms, 864 k-points, spin-polarised): from 7 s (1 step) to 26 s (3 steps) on 16 vCPUs, summing to 87 s."]}}